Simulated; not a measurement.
{"formula": "ScHf2Ni9", "space_group": "R-3m", "property": "relaxed structure and formation energy", "method": {"name": "r²SCAN", "program": "dft", "known_error": "On magnetic metals in our tests, it missed measured formation enthalpies by 0.08 eV per atom and volumes by 2% on average. Its competing phases and elements may have used any of our builds. Put on one zero, their energies agreed within 0.13 meV per atom in nine of ten, but about one magnetic run in fifty ended in another state."}, "notes": ["A learned potential took the relaxation's first steps, and DFT finished it. No distortion of lower symmetry was looked for, except any that an order of spins or orbitals brings, so the crystal may be unstable against one.", "The values with spin–orbit coupling rest on a further run, with no atom moved and the spins started along c. All the others leave it out.", "The hull is built from a list of measured and predicted phases of these elements, in the same method. Most of those were relaxed by a learned potential and then loosely by DFT, which in a few left the potential's cell as it was.", "In our tests the cohesive energies of 22 transition metals missed by 0.4 eV per atom on average, and a compound carries its elements' errors in proportion.", "The states at the Fermi level are averaged over about 0.1 eV.", "A label such as Ni1 counts that element's sites, in the structure's order.", "The formation energy is relative to hcp Sc (ferromagnetic in r²SCAN, unlike the real metal; the moments lower that metal by about 40 meV per Sc atom), hcp Hf and ferromagnetic fcc Ni."], "caution": "Some of these results are doubtful; see the notes after them.", "values": {"formation_energy_eV_per_atom": -0.405, "energy_above_hull_meV_per_atom": 62, "cohesive_energy_eV_per_atom": 5.29, "band_gap_eV": 0.0, "states_at_fermi_level_per_eV_per_atom": 0.81, "unenhanced_sommerfeld_coefficient_mJ_per_K2_per_mol_of_atoms": 1.91, "density_g_per_cm3": 10.0, "volume_Å3_per_atom": 12.88, "magnetic_order": "ferromagnetic", "kind_of_order_is_decided_in_this_method": false, "net_moment_μB_per_formula_unit": 0.7, "formation_energy_with_spin_orbit_eV_per_atom": -0.407, "band_gap_with_spin_orbit_eV": 0.0, "states_at_fermi_level_with_spin_orbit_per_eV_per_atom": 0.82, "dimensions_of_bonding": 3, "is_polar": false, "nearest_neighbours_Å": {"Ni–Ni": 2.36, "Hf–Ni": 2.7, "Sc–Ni": 2.76}, "neighbours": {"Sc": "18 Ni (6 at 2.76 and 12 at 3.10 Å) and 2 Hf at 3.24 Å", "Hf": "12 Ni (6 at 2.70, 3 at 2.84 and 3 at 2.93 Å), 3 Hf at 3.06 Å and 1 Sc at 3.24 Å", "Ni1": "6 Ni at 2.38 Å and 6 Hf at 2.84 Å [icosahedron]", "Ni2": "9 Ni (6 at 2.41 and 3 at 2.76 Å) and 3 Sc at 2.76 Å", "Ni3": "7 Ni at 2.36 to 2.42 Å, 3 Hf (2 at 2.70 and 1 at 2.93 Å) and 2 Sc at 3.10 Å [icosahedron]"}, "lowest_mixture_of_other_formulas": [{"formula": "HfNi3", "space_group": "P6_3/mmc", "share_of_atoms": 0.667, "formation_energy_eV_per_atom": -0.501}, {"formula": "ScNi3", "space_group": "R-3m", "share_of_atoms": 0.333, "formation_energy_eV_per_atom": -0.401, "structure_is_by_analogy": true}], "energy_above_that_mixture_meV_per_atom": 62}, "structure": {"cell": {"a": 4.779, "c": 23.437}, "sites": [["Sc", "3a", 0, 0, 0], ["Hf", "6c", 0, 0, 0.1382], ["Ni", "3b", 0, 0, 0.5], ["Ni", "6c", 0, 0, 0.3339], ["Ni", "18h", 0.1644, 0.8356, 0.2489]], "relaxed_in": "r²SCAN", "before_relaxation": {"source": "a calculated one from the Alexandria database", "space_group": "R-3m", "cell": {"a": 4.823, "c": 23.687}, "sites": [["Sc", "3a", 0, 0, 0], ["Hf", "6c", 0, 0, 0.1384], ["Ni", "3b", 0, 0, 0.5], ["Ni", "6c", 0, 0, 0.3338], ["Ni", "18h", 0.1644, 0.8356, 0.2485]]}}, "notes_on_the_results": {"notes": ["Another structure of this formula, one built by analogy in space group R-3m too but with its atoms arranged differently, lies 52 meV per atom below the crystal. That structure has a formation energy of −0.458 eV per atom and 12.5 Å³ per atom, and is listed with 12 atoms in its primitive cell. On its own mesh of k-points, that structure's gap is zero in r²SCAN.", "The magnetic order is undecided, since the lowest states are too close to rank with confidence. DFT often gives a metal weak moments that the real one lacks, so this one's may not be real."]}, "run_times": {"relaxation_and_ground_state": ["The learned potential PET-OMat, first guess at the structure, which DFT may not use (12 atoms): 9 s on 4 vCPUs (AMD EPYC).", "r²SCAN single point, 12 runs (12 atoms): from 11 s (242 k-points, light settings) to 52 s (242 k-points, spin-polarised, light settings) on 4 vCPUs (Intel Xeon), summing to 6.7 min.", "r²SCAN single point, 2 runs (12 atoms, spin-polarised): 33 s (784 k-points) and 74 s (242 k-points, light settings) on 16 vCPUs (Intel Xeon).", "r²SCAN relaxation, 2 runs (12 atoms): 8 s (784 k-points, 4 steps) and 19 s (256 k-points, spin-polarised, 6 steps) on 16 vCPUs.", "r²SCAN single point with band energies (12 atoms, 784 k-points, bands at 154 k-points, spin-polarised): 22 s on 16 vCPUs (AMD EPYC).", "r²SCAN single point with density of states (12 atoms, 108 k-points, 864-point k-mesh for the density of states, spin-polarised): 16 s on 16 vCPUs (Intel Xeon).", "r²SCAN+SOC single point with density of states (12 atoms, 108 k-points, 864-point k-mesh for the density of states): 80 s on 16 vCPUs (Intel Xeon).", "Together these used 95 vCPU-minutes."]}}